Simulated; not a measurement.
{"formula": "AgTeO4", "space_group": "P-1", "property": "a calculation that gave no result", "of": {"calculation": "a fit to the energies of spin orders", "settings": {"transition": "Néel"}}, "method": {"name": "a fit to the energies of spin orders, for the crystal as relaxed in r²SCAN", "program": "The DFT code for the ground state"}, "notes": ["The remaining notes are on the crystal's structure and ground state.", "r²SCAN can choose the wrong magnetic order, or give one to a crystal that really has none."], "caution": "The crystal's structure or ground state is in some doubt; see the notes after the results.", "structure": {"cell": {"a": 5.005, "b": 5.379, "c": 6.184, "alpha": 94.58, "beta": 107.43, "gamma": 90.34}, "sites": [["Ag", "2i", 0.2034, 0.7443, 0.4882], ["Te", "1a", 0, 0, 0], ["Te", "1e", 0.5, 0.5, 0], ["O", "2i", 0.0179, 0.045, 0.3102], ["O", "2i", 0.2154, 0.7048, 0.0906], ["O", "2i", 0.2832, 0.4485, 0.6929], ["O", "2i", 0.3468, 0.2023, 0.0831]], "relaxed_in": "r²SCAN", "starting_structure": "a calculated one from the Alexandria database"}, "ground_state": {"method": "r²SCAN", "program": "dft", "energy_above_hull_meV_per_atom": 72, "magnetic_order": "antiferromagnetic"}, "notes_on_the_results": {"notes": ["The calculation in r²SCAN gave no ordering temperature. The couplings were to be fitted to the energies of collinear orders. 14 runs were made, in cells of up to 48 atoms, of which 8 are left out, for moments that changed their sizes or directions. The k-meshes have 36 to 60 points. That leaves too few to fix the couplings, so there are no values. Spins that turn over or change size with their order don't follow a Heisenberg model.", "The remaining notes are on the crystal's structure and ground state.", "The crystal's relaxation began in space group C2/c with 12 atoms in the primitive cell, and didn't keep that symmetry.", "The crystal lies 72 meV per atom above another structure of this formula, one built by analogy with a form of AgNpO₄, in space group P2_1/c.", "In r²SCAN, a gap as narrow as this crystal's is often half the real one, or less."]}, "run_times": {"this_calculation": ["r²SCAN single point, 22 runs (spin-polarised): from 13 s (24 atoms, 60 k-points) to 55 s (48 atoms, 36 k-points) on 16 vCPUs (Intel Xeon), summing to 13 min."]}}